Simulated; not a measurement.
{"formula": "Tl2PdF8", "space_group": "C2/m", "property": "Bader charges", "method": {"name": "r²SCAN, with Bader's analysis of the density", "program": "our DFT code", "known_error": "In our tests on over 100 crystals, our DFT code's and VASP's mean charges of an element differed by 0.01 e in the median, and by about 0.3 e at most, in perchlorates, where our DFT code's match a calculation with all the electrons."}, "notes": ["A Bader charge is not an oxidation state: in a salt it's usually smaller, and in an alloy it also counts how the atoms share the space.", "Our own script averages the atoms' charges, and gives any maximum of the density on a bond between two like atoms of a non-metal or metalloid to those atoms.", "The values leave out spin–orbit coupling.", "The remaining notes are on the crystal's structure and ground state.", "r²SCAN can choose the wrong magnetic order, or give one to a crystal that really has none."], "caution": "The crystal's structure or ground state is in some doubt; see the notes after the results.", "values": {"mean_charges_e": {"Tl": 1.96, "Pd": 1.41, "F": -0.67}, "mean_basin_volumes_Å3": {"Tl": 14.7, "Pd": 14.5, "F": 14.1}}, "structure": {"cell": {"a": 9.336, "b": 6.949, "c": 5.027, "beta": 105.8}, "sites": [["Tl", "4i", 0.3248, 0, 0.5775], ["Pd", "2a", 0, 0, 0], ["F", "4i", 0.1381, 0, 0.7344], ["F", "4i", 0.4328, 0, 0.235], ["F", "8j", 0.1555, 0.1972, 0.263]], "relaxed_in": "r²SCAN", "starting_structure": "a calculated one from the Alexandria database"}, "ground_state": {"method": "r²SCAN", "program": "our DFT code", "energy_above_hull_meV_per_atom": 30, "magnetic_order": "antiferromagnetic"}, "notes_on_the_results": {"notes": ["The remaining notes are on the crystal's structure and ground state.", "Without a U, the gap in r²SCAN of a compound with moments on an open d shell can be several times too narrow."]}, "run_times": {"this_property": ["Our DFT code, r²SCAN single point with Bader charges (22 atoms, 140 k-points, spin-polarised): 37 s on 16 vCPUs (Intel Xeon)."]}}